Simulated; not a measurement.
{"formula": "SrAlF5", "space_group": "P2_1/c", "property": "electric field gradients and quadrupole couplings", "method": {"name": "r²SCAN", "program": "dft", "known_error": "In our tests on 74 crystals, 83 quadrupole couplings of various elements lay typically 10% from the measured ones, and within 25% four times in five, though small ones can be far off."}, "notes": ["The gradients are for atoms at rest. Vzz is the tensor's principal value of largest size. A coupling is the size of eQVzz/h, for the isotope's tabulated quadrupole moment Q (Stone, IAEA, INDC(NDS)-0833, 2021). A site's number counts its element's sites in the structure's order.", "The remaining notes are on the crystal's structure and ground state.", "The gap of a halide in r²SCAN is typically 25 to 35% too narrow, by our tests."], "caution": "Some of these results are doubtful; see the notes after them.", "structure": {"cell": {"a": 8.93, "b": 7.446, "c": 13.425, "beta": 127.51}, "sites": [["Sr", "4e", 0.1752, 0.2183, 0.3595], ["Sr", "4e", 0.2642, 0.7202, 0.5395], ["Al", "4e", 0.2961, 0.206, 0.6641], ["Al", "4e", 0.3052, 0.6962, 0.3133], ["F", "4e", 0.0747, 0.2142, 0.6367], ["F", "4e", 0.1179, 0.7303, 0.1507], ["F", "4e", 0.1517, 0.5616, 0.3314], ["F", "4e", 0.2226, 0.611, 0.8489], ["F", "4e", 0.2295, 0.0511, 0.5428], ["F", "4e", 0.2392, 0.1111, 0.0604], ["F", "4e", 0.3704, 0.0122, 0.7757], ["F", "4e", 0.3978, 0.1628, 0.3023], ["F", "4e", 0.458, 0.6901, 0.7865], ["F", "4e", 0.4906, 0.6811, 0.4766]], "relaxed_in": "r²SCAN", "starting_structure": "a measured one from the Crystallography Open Database"}, "values": {"sites": {"Sr1": {"Vzz_1e21_V_per_m2": -2.3, "asymmetry": 0.69, "isotope": "87Sr", "quadrupole_coupling_size_MHz": 17.0, "highest_NQR_line_MHz": 2.71}, "Sr2": {"Vzz_1e21_V_per_m2": -1.15, "asymmetry": 0.57, "isotope": "87Sr", "quadrupole_coupling_size_MHz": 8.49, "highest_NQR_line_MHz": 1.38}, "Al1": {"Vzz_1e21_V_per_m2": -1.36, "asymmetry": 0.21, "Vzz_axis": "towards a neighbouring F", "isotope": "27Al", "quadrupole_coupling_size_MHz": 4.83, "highest_NQR_line_MHz": 1.44}, "Al2": {"Vzz_1e21_V_per_m2": -1.32, "asymmetry": 0.54, "Vzz_axis": "towards a neighbouring F", "isotope": "27Al", "quadrupole_coupling_size_MHz": 4.68, "highest_NQR_line_MHz": 1.34}, "F1": {"Vzz_1e21_V_per_m2": 6.08, "asymmetry": 0.44}, "F2": {"Vzz_1e21_V_per_m2": 5.2, "asymmetry": 0.84}, "F3": {"Vzz_1e21_V_per_m2": 5.08, "asymmetry": 0.18}, "F4": {"Vzz_1e21_V_per_m2": 6.34, "asymmetry": 0.18}, "F5": {"Vzz_1e21_V_per_m2": 6.36, "asymmetry": 0.52}, "F6": {"Vzz_1e21_V_per_m2": 6.78, "asymmetry": 0.39}, "F7": {"Vzz_1e21_V_per_m2": 10.1, "asymmetry": 0.23}, "F8": {"Vzz_1e21_V_per_m2": 5.78, "asymmetry": 0.56}, "F9": {"Vzz_1e21_V_per_m2": 9.39, "asymmetry": 0.42}, "F10": {"Vzz_1e21_V_per_m2": 6.5, "asymmetry": 0.46}}}, "ground_state": {"method": "r²SCAN", "program": "dft", "energy_above_hull_meV_per_atom": 0, "magnetic_order": "none"}, "notes_on_the_results": {"notes": ["By Löwdin's projections, Al1's p orbital along the axis of Vzz holds 0.38 electrons, and the two across it 0.36 each on average; Al2's p orbital along the axis of Vzz holds 0.38 electrons, and the two across it 0.37 each on average. These counts move charge from anions to cations, so they compare only between sites with like neighbours, and to about 0.03 electron. In our tests an imbalance of under 0.2 electron followed the gradient poorly.", "Where the asymmetry is near 1, Vzz's sign and axis say little."]}, "run_times": {"this_property": ["r²SCAN single point with electric field gradients (56 atoms, 60 k-points): 23 s on 16 vCPUs (AMD EPYC).", "r²SCAN single point (56 atoms, 60 k-points): 41 s on 16 vCPUs (AMD EPYC).", "Together these used 17 vCPU-minutes."]}}